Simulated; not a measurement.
{"formula": "TaMoFe", "space_group": "P4/nmm", "property": "electric field gradients and quadrupole couplings", "method": {"name": "r²SCAN", "program": "dft", "known_error": "In our tests on 74 crystals, none a known magnet or with a U, 83 quadrupole couplings lay typically 10% from the measured ones, but small ones can be far off, and in four salts with nearly degenerate d orbitals Fe's Mössbauer splittings were mostly 1.6 to 3 times too large."}, "notes": ["The gradients are for atoms at rest. Vzz is the tensor's principal value of largest size. A coupling is the size of eQVzz/h, for the isotope's tabulated quadrupole moment Q (Stone, IAEA, INDC(NDS)-0833, 2021).", "Spin–orbit coupling is left out, which can move the gradients at and beside Ta. In our tests it moved some heavy elements' by next to nothing, and Bi's in Bi₂Se₃ by over half.", "The gradients are those of the magnetic state, whose order, uneven filling of the orbitals or slight distortion can give a site a gradient or an asymmetry that the structure's symmetry forbids. Where it makes a site's atoms differ, the largest is given. An NQR line leaves out the hyperfine field of that order, which would split it.", "The remaining notes are on the crystal's structure and ground state.", "r²SCAN puts the magnetic metals Cr, Fe and Co too low in energy beside many of their compounds, so one that has been made can seem unstable, most of all where that element is among its competing phases.", "r²SCAN can give a metal moments that are too large, or that the real one lacks, and can choose the wrong order."], "caution": "Some of these results are doubtful; see the notes after them.", "values": {"sites": {"Ta": {"Vzz_1e21_V_per_m2": 2.67, "asymmetry": 0.0, "isotope": "181Ta", "quadrupole_coupling_size_MHz": 205, "highest_NQR_line_MHz": 43.9}, "Mo": {"Vzz_1e21_V_per_m2": 0.6, "asymmetry": 0.0, "Vzz_axis": "along c", "isotope": "95Mo", "quadrupole_coupling_size_MHz": 0.317, "highest_NQR_line_MHz": 0.095}, "Fe": {"Vzz_1e21_V_per_m2": -2.26, "asymmetry": 0.0}}}, "structure": {"origin_choice": 2, "cell": {"a": 3.136, "c": 9.17}, "sites": [["Ta", "2c", 0.25, 0.25, 0.2322], ["Mo", "2c", 0.25, 0.25, 0.583], ["Fe", "2c", 0.25, 0.25, 0.9266]], "relaxed_in": "r²SCAN", "starting_structure": "a calculated one from the Alexandria database"}, "ground_state": {"method": "r²SCAN", "program": "dft", "energy_above_hull_meV_per_atom": 56, "magnetic_order": "antiferromagnetic"}, "notes_on_the_results": {"notes": ["By Löwdin's projections, Mo's d orbitals hold 5.34 electrons, and dxy + dx²−y² − (dxz + dyz)/2 − dz² is +0.01, with z along the axis of Vzz. These counts move charge from anions to cations, so they compare only between sites with like neighbours, and to about 0.03 electron. A positive imbalance makes Vzz more positive, but uneven p orbitals, which aren't counted, often outweigh it.", "At Ta and Fe, a coarser mesh of k-points may change the gradient by up to a quarter, or by 0.04 × 10²¹ V/m² where it is small."]}, "run_times": {"this_property": ["r²SCAN single point with electric field gradients, 2 runs (12 atoms, spin-polarised): 49 s (484 k-points) and 95 s (1,024 k-points) on 16 vCPUs (Intel Xeon).", "r²SCAN single point (12 atoms, 484 k-points, spin-polarised): 41 s on 16 vCPUs (Intel Xeon).", "Together these used 49 vCPU-minutes."]}}